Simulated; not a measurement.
{"material": "amorphous Zr₀.₆Ba₀.₄O₁.₆ on 4H-SiC", "family": "amorphous insulators on GaN and silicon carbide", "design": {"channel": "4H-SiC", "host": "Zr", "guest": "Ba", "share": 0.4, "nitrogen": 0}, "what": "one periodic stack of amorphous Zr₀.₆Ba₀.₄O₁.₆ and 4H-SiC(0001), with two interfaces", "formula": "Ba14Zr21C120H24O68Si120", "method": "Quenched from the melt with the learned potential PET-MAD, and partly relaxed in r²SCAN with the channel's inner planes held. The barriers use this stack's line-up, HSE06 edges for the channel, and dielectric-dependent PBE0 edges for the vibrating glass. The channel is two mirrored halves, whose backs are capped with hydrogen and face each other across a gap.", "check_against_measurements": {"summary": "Barriers for holes were compared with 18 photoemission values from three groups, mostly of simple oxides on GaN. A change of insulator within one group's values was 0.63 eV off, against 1.03 eV for predicting no change, but among the metal oxides alone it was hardly better than predicting no change. Barriers for electrons failed the same check (1.6 eV off, no better than no change), and oxynitrides, the interface's own dipole and the other properties are unchecked.", "properties": {"barrier for holes": {"bar": "missed, with an error in a change of 0.63 eV, where 0.5 was allowed and predicting no change gives 1.03", "least_change_taken_as_resolved": "0.65 eV"}}, "failed": {"barrier for electrons": "an error in a change of 1.63 eV, against a bar of 0.50 and 1.60 for predicting no change"}}, "known_limit": "Against 12 measured cases on GaN and SiC, ten of this method's conduction edges were within about 0.8 eV, as often high as low. MgO's was about 3 eV too low, and that of an oxide of Al and Ti 1.5 eV too high. So a change in the barrier for electrons between insulators was no better than predicting none.", "caveats": ["By our own rule, a cell is partly crystallised if its cations' strongest Bragg peak is over half a perfect crystal's. Glassy ones have 0.15 to 0.4 of it, and some lie between.", "The hybrid's gaps of these glasses can miss those of real films by about 2 eV either way. Silica's is 9.9 eV against a measured 8.9 (Afanas'ev and Stesmans, 2000), and MgO's barriers on GaN are 2.3 eV for holes and 0.1 for electrons, against a measured 1.2 and 2.8 (Supardan and colleagues, 2019)."], "quench_ps": 13.8, "partly_crystallised": false, "strongest_bragg_peak_of_the_cations": 0.291, "barriers_ev": {"electrons": 0.497, "holes": 2.13}, "r2scan_gap_at_one_k_point_ev": 0.783, "largest_force_left_ev_angstrom": 0.103, "structure_from_learned_potential": {"lattice_angstrom": [[9.228, 5.328, 0.0], [-9.228, 5.328, 0.0], [0.0, 0.0, 47.074]], "sites_fractional": [["Si", 0.9965, 0.5069, 0.5825], ["Si", 0.1656, 0.8368, 0.5823], ["Si", 0.994, 0.002, 0.5834], ["Si", 0.1667, 0.3343, 0.5741], ["Si", 0.3277, 0.6614, 0.5828], ["Si", 0.3337, 0.168, 0.5834], ["Si", 0.4987, 0.4972, 0.5826], ["Si", 0.6639, 0.835, 0.5831], ["Si", 0.5013, 0.0059, 0.5817], ["Si", 0.6649, 0.3357, 0.5823], ["Si", 0.8322, 0.6686, 0.5832], ["Si", 0.829, 0.166, 0.583], ["C", 0.1649, 0.6679, 0.5689], ["C", 0.3331, 0.0033, 0.5688], ["C", 0.1645, 0.1652, 0.5694], ["C", 0.3343, 0.4997, 0.5679], ["C", 0.496, 0.8327, 0.5698], ["C", 0.4982, 0.3326, 0.5687], ["C", 0.6639, 0.6673, 0.5699], ["C", 0.8303, 0.0019, 0.569], ["C", 0.6689, 0.1713, 0.5685], ["C", 0.8303, 0.5018, 0.5686], ["C", 0.9974, 0.8371, 0.5695], ["C", 0.9984, 0.3355, 0.5703], ["Si", 0.1664, 0.6675, 0.5289], ["Si", 0.3336, 0.0007, 0.5289], ["Si", 0.1665, 0.1653, 0.5282], ["Si", 0.3345, 0.5007, 0.5277], ["Si", 0.4991, 0.8333, 0.5293], ["Si", 0.5001, 0.333, 0.5288], ["Si", 0.6665, 0.6668, 0.5293], ["Si", 0.8322, 0.9997, 0.5289], ["Si", 0.667, 0.1673, 0.5286], ["Si", 0.8327, 0.5008, 0.5288], ["Si", 0.999, 0.8338, 0.5292], ["Si", 0.9988, 0.3337, 0.5283], ["C", 0.1667, 0.5, 0.5154], ["C", 0.3333, 0.8333, 0.5154], ["C", 0.1667, 1.0, 0.5154], ["C", 0.3333, 0.3333, 0.5154], ["C", 0.5, 0.6667, 0.5154], ["C", 0.5, 0.1667, 0.5154], ["C", 0.6667, 0.5, 0.5154], ["C", 0.8333, 0.8333, 0.5154], ["C", 0.6667, 1.0, 0.5154], ["C", 0.8333, 0.3333, 0.5154], ["C", 0.0, 0.6667, 0.5154], ["C", 0.0, 0.1667, 0.5154], ["Si", 0.1667, 0.5, 0.4752], ["Si", 0.3333, 0.8333, 0.4752], ["Si", 0.1667, 1.0, 0.4752], ["Si", 0.3333, 0.3333, 0.4752], ["Si", 0.5, 0.6667, 0.4752], ["Si", 0.5, 0.1667, 0.4752], ["Si", 0.6667, 0.5, 0.4752], ["Si", 0.8333, 0.8333, 0.4752], ["Si", 0.6667, 1.0, 0.4752], ["Si", 0.8333, 0.3333, 0.4752], ["Si", 0.0, 0.6667, 0.4752], ["Si", 0.0, 0.1667, 0.4752], ["C", 0.1667, 0.6667, 0.4618], ["C", 0.3333, 0.0, 0.4618], ["C", 0.1667, 0.1667, 0.4618], ["C", 0.3333, 0.5, 0.4618], ["C", 0.5, 0.8333, 0.4618], ["C", 0.5, 0.3333, 0.4618], ["C", 0.6667, 0.6667, 0.4618], ["C", 0.8333, 0.0, 0.4618], ["C", 0.6667, 0.1667, 0.4618], ["C", 0.8333, 0.5, 0.4618], ["C", 0.0, 0.8333, 0.4618], ["C", 0.0, 0.3333, 0.4618], ["Si", 0.1667, 0.6667, 0.4217], ["Si", 0.3333, 0.0, 0.4217], ["Si", 0.1667, 0.1667, 0.4217], ["Si", 0.3333, 0.5, 0.4217], ["Si", 0.5, 0.8333, 0.4217], ["Si", 0.5, 0.3333, 0.4217], ["Si", 0.6667, 0.6667, 0.4217], ["Si", 0.8333, 0.0, 0.4217], ["Si", 0.6667, 0.1667, 0.4217], ["Si", 0.8333, 0.5, 0.4217], ["Si", 0.0, 0.8333, 0.4217], ["Si", 0.0, 0.3333, 0.4217], ["C", 1.0, 0.5, 0.4084], ["C", 0.1667, 0.8333, 0.4084], ["C", 0.0, 0.0, 0.4084], ["C", 0.1667, 0.3333, 0.4084], ["C", 0.3333, 0.6667, 0.4084], ["C", 0.3333, 0.1667, 0.4084], ["C", 0.5, 0.5, 0.4084], ["C", 0.6667, 0.8333, 0.4084], ["C", 0.5, 1.0, 0.4084], ["C", 0.6667, 0.3333, 0.4084], ["C", 0.8333, 0.6667, 0.4084], ["C", 0.8333, 0.1667, 0.4084], ["Si", 1.0, 0.5, 0.3682], ["Si", 0.1667, 0.8333, 0.3682], ["Si", 0.0, 0.0, 0.3682], ["Si", 0.1667, 0.3333, 0.3682], ["Si", 0.3333, 0.6667, 0.3682], ["Si", 0.3333, 0.1667, 0.3682], ["Si", 0.5, 0.5, 0.3682], ["Si", 0.6667, 0.8333, 0.3682], ["Si", 0.5, 1.0, 0.3682], ["Si", 0.6667, 0.3333, 0.3682], ["Si", 0.8333, 0.6667, 0.3682], ["Si", 0.8333, 0.1667, 0.3682], ["C", 0.1667, 0.6667, 0.3548], ["C", 0.3333, 0.0, 0.3548], ["C", 0.1667, 0.1667, 0.3548], ["C", 0.3333, 0.5, 0.3548], ["C", 0.5, 0.8333, 0.3548], ["C", 0.5, 0.3333, 0.3548], ["C", 0.6667, 0.6667, 0.3548], ["C", 0.8333, 0.0, 0.3548], ["C", 0.6667, 0.1667, 0.3548], ["C", 0.8333, 0.5, 0.3548], ["C", 0.0, 0.8333, 0.3548], ["C", 0.0, 0.3333, 0.3548], ["H", 0.1667, 0.6667, 0.3321], ["H", 0.3333, 0.0, 0.3321], ["H", 0.1667, 0.1667, 0.3321], ["H", 0.3333, 0.5, 0.3321], ["H", 0.5, 0.8333, 0.3321], ["H", 0.5, 0.3333, 0.3321], ["H", 0.6667, 0.6667, 0.3321], ["H", 0.8333, 0.0, 0.3321], ["H", 0.6667, 0.1667, 0.3321], ["H", 0.8333, 0.5, 0.3321], ["H", 0.0, 0.8333, 0.3321], ["H", 0.0, 0.3333, 0.3321], ["Si", 0.0042, 0.5026, 0.0001], ["Si", 0.1667, 0.8327, 0.0], ["Si", 0.0027, 0.0013, 0.9963], ["Si", 0.1675, 0.3391, 0.9983], ["Si", 0.3409, 0.6692, 0.0004], ["Si", 0.3357, 0.1648, 0.9986], ["Si", 0.5005, 0.4994, 0.9998], ["Si", 0.6684, 0.8363, 0.9994], ["Si", 0.5006, 0.9992, 0.0012], ["Si", 0.6728, 0.3309, 0.0004], ["Si", 0.8299, 0.6608, 0.999], ["Si", 0.8325, 0.1651, 0.9999], ["C", 0.1711, 0.6672, 0.013], ["C", 0.3336, 0.9995, 0.0136], ["C", 0.1691, 0.1692, 0.0113], ["C", 0.3358, 0.5008, 0.0133], ["C", 0.5033, 0.8347, 0.014], ["C", 0.5037, 0.3331, 0.0121], ["C", 0.6661, 0.6675, 0.0126], ["C", 0.836, 0.0003, 0.0122], ["C", 0.6673, 0.1646, 0.0141], ["C", 0.8362, 0.4991, 0.0136], ["C", 0.9982, 0.8318, 0.012], ["C", 0.9989, 0.3331, 0.0129], ["Si", 0.1673, 0.6667, 0.0534], ["Si", 0.333, 0.0001, 0.0535], ["Si", 0.1668, 0.1669, 0.0523], ["Si", 0.3337, 0.4999, 0.0534], ["Si", 0.5007, 0.8334, 0.0538], ["Si", 0.5003, 0.3332, 0.053], ["Si", 0.6666, 0.6672, 0.0531], ["Si", 0.8342, 1.0, 0.0528], ["Si", 0.6669, 0.1665, 0.0538], ["Si", 0.834, 0.5, 0.0535], ["Si", 0.9994, 0.8334, 0.0526], ["Si", 0.9997, 0.333, 0.0532], ["C", 0.1667, 0.5, 0.0667], ["C", 0.3333, 0.8333, 0.0667], ["C", 0.1667, 1.0, 0.0667], ["C", 0.3333, 0.3333, 0.0667], ["C", 0.5, 0.6667, 0.0667], ["C", 0.5, 0.1667, 0.0667], ["C", 0.6667, 0.5, 0.0667], ["C", 0.8333, 0.8333, 0.0667], ["C", 0.6667, 1.0, 0.0667], ["C", 0.8333, 0.3333, 0.0667], ["C", 0.0, 0.6667, 0.0667], ["C", 0.0, 0.1667, 0.0667], ["Si", 0.1667, 0.5, 0.107], ["Si", 0.3333, 0.8333, 0.107], ["Si", 0.1667, 1.0, 0.107], ["Si", 0.3333, 0.3333, 0.107], ["Si", 0.5, 0.6667, 0.107], ["Si", 0.5, 0.1667, 0.107], ["Si", 0.6667, 0.5, 0.107], ["Si", 0.8333, 0.8333, 0.107], ["Si", 0.6667, 1.0, 0.107], ["Si", 0.8333, 0.3333, 0.107], ["Si", 0.0, 0.6667, 0.107], ["Si", 0.0, 0.1667, 0.107], ["C", 0.1667, 0.6667, 0.1204], ["C", 0.3333, 0.0, 0.1204], ["C", 0.1667, 0.1667, 0.1204], ["C", 0.3333, 0.5, 0.1204], ["C", 0.5, 0.8333, 0.1204], ["C", 0.5, 0.3333, 0.1204], ["C", 0.6667, 0.6667, 0.1204], ["C", 0.8333, 0.0, 0.1204], ["C", 0.6667, 0.1667, 0.1204], ["C", 0.8333, 0.5, 0.1204], ["C", 0.0, 0.8333, 0.1204], ["C", 0.0, 0.3333, 0.1204], ["Si", 0.1667, 0.6667, 0.1605], ["Si", 0.3333, 0.0, 0.1605], ["Si", 0.1667, 0.1667, 0.1605], ["Si", 0.3333, 0.5, 0.1605], ["Si", 0.5, 0.8333, 0.1605], ["Si", 0.5, 0.3333, 0.1605], ["Si", 0.6667, 0.6667, 0.1605], ["Si", 0.8333, 0.0, 0.1605], ["Si", 0.6667, 0.1667, 0.1605], ["Si", 0.8333, 0.5, 0.1605], ["Si", 0.0, 0.8333, 0.1605], ["Si", 0.0, 0.3333, 0.1605], ["C", 1.0, 0.5, 0.1737], ["C", 0.1667, 0.8333, 0.1737], ["C", 0.0, 0.0, 0.1737], ["C", 0.1667, 0.3333, 0.1737], ["C", 0.3333, 0.6667, 0.1737], ["C", 0.3333, 0.1667, 0.1737], ["C", 0.5, 0.5, 0.1737], ["C", 0.6667, 0.8333, 0.1737], ["C", 0.5, 1.0, 0.1737], ["C", 0.6667, 0.3333, 0.1737], ["C", 0.8333, 0.6667, 0.1737], ["C", 0.8333, 0.1667, 0.1737], ["Si", 1.0, 0.5, 0.2139], ["Si", 0.1667, 0.8333, 0.2139], ["Si", 0.0, 0.0, 0.2139], ["Si", 0.1667, 0.3333, 0.2139], ["Si", 0.3333, 0.6667, 0.2139], ["Si", 0.3333, 0.1667, 0.2139], ["Si", 0.5, 0.5, 0.2139], ["Si", 0.6667, 0.8333, 0.2139], ["Si", 0.5, 1.0, 0.2139], ["Si", 0.6667, 0.3333, 0.2139], ["Si", 0.8333, 0.6667, 0.2139], ["Si", 0.8333, 0.1667, 0.2139], ["C", 0.1667, 0.6667, 0.2273], ["C", 0.3333, 0.0, 0.2273], ["C", 0.1667, 0.1667, 0.2273], ["C", 0.3333, 0.5, 0.2273], ["C", 0.5, 0.8333, 0.2273], ["C", 0.5, 0.3333, 0.2273], ["C", 0.6667, 0.6667, 0.2273], ["C", 0.8333, 0.0, 0.2273], ["C", 0.6667, 0.1667, 0.2273], ["C", 0.8333, 0.5, 0.2273], ["C", 0.0, 0.8333, 0.2273], ["C", 0.0, 0.3333, 0.2273], ["H", 0.1667, 0.6667, 0.2501], ["H", 0.3333, 0.0, 0.2501], ["H", 0.1667, 0.1667, 0.2501], ["H", 0.3333, 0.5, 0.2501], ["H", 0.5, 0.8333, 0.2501], ["H", 0.5, 0.3333, 0.2501], ["H", 0.6667, 0.6667, 0.2501], ["H", 0.8333, 0.0, 0.2501], ["H", 0.6667, 0.1667, 0.2501], ["H", 0.8333, 0.5, 0.2501], ["H", 0.0, 0.8333, 0.2501], ["H", 0.0, 0.3333, 0.2501], ["O", 0.6664, 0.6183, 0.9154], ["Zr", 0.8226, 0.9989, 0.647], ["O", 0.6318, 0.8498, 0.9071], ["O", 0.794, 0.1657, 0.9101], ["O", 0.3291, 0.1774, 0.618], ["O", 0.1395, 0.2639, 0.7309], ["Ba", 0.6192, 0.0769, 0.8048], ["Zr", 0.9849, 0.7669, 0.7555], ["O", 0.519, 0.0305, 0.6157], ["O", 0.483, 0.3205, 0.9091], ["O", 0.3151, 0.6266, 0.738], ["O", 0.473, 0.6785, 0.7865], ["O", 0.3323, 0.3528, 0.6756], ["O", 0.3526, 0.5652, 0.9133], ["O", 0.8544, 0.0405, 0.742], ["O", 0.21, 0.0099, 0.9088], ["O", 0.4496, 0.1931, 0.7689], ["Zr", 0.5339, 0.6671, 0.9349], ["O", 0.7039, 0.177, 0.7169], ["Ba", 0.3449, 0.824, 0.6483], ["O", 0.0129, 0.5094, 0.9645], ["Ba", 0.6364, 0.4077, 0.8639], ["O", 0.1707, 0.5717, 0.8015], ["O", 0.9877, 0.0216, 0.6182], ["O", 0.4849, 0.1695, 0.6674], ["O", 0.52, 0.8988, 0.7547], ["O", 0.8164, 0.162, 0.9647], ["Ba", 0.2825, 0.1163, 0.727], ["O", 0.825, 0.9989, 0.8443], ["O", 0.5011, 0.4986, 0.9641], ["O", 0.8364, 0.6635, 0.6176], ["Zr", 0.554, 0.6974, 0.748], ["Ba", 0.9424, 0.2522, 0.867], ["O", 0.4946, 0.0179, 0.9126], ["O", 0.6179, 0.8161, 0.7096], ["Zr", 0.3199, 0.1104, 0.801], ["O", 0.2926, 0.602, 0.6818], ["Ba", 0.1188, 0.954, 0.6571], ["O", 0.8273, 0.1654, 0.6185], ["O", 0.2287, 0.2313, 0.812], ["O", 0.18, 0.7674, 0.7504], ["Ba", 0.335, 0.9236, 0.8669], ["Zr", 0.6492, 0.0073, 0.9348], ["O", 0.9471, 0.6115, 0.7245], ["Zr", 0.2004, 0.5912, 0.9345], ["Zr", 0.6555, 0.8285, 0.8625], ["O", 0.6614, 0.4866, 0.6666], ["Ba", 0.6856, 0.4202, 0.7242], ["O", 0.8063, 0.6324, 0.9652], ["O", 0.8291, 0.8413, 0.6689], ["O", 0.5038, 0.8451, 0.8447], ["O", 0.0541, 0.6749, 0.6704], ["Zr", 0.3233, 0.9803, 0.9376], ["O", 0.3458, 0.1555, 0.9637], ["O", 0.1669, 0.3667, 0.9647], ["Ba", 0.0999, 0.3978, 0.6492], ["O", 0.3613, 0.6767, 0.9653], ["Zr", 0.4651, 0.3304, 0.6483], ["O", 0.6577, 0.8427, 0.9638], ["O", 0.4865, 0.4808, 0.6169], ["Zr", 0.5535, 0.9671, 0.7139], ["Zr", 0.8539, 0.9092, 0.7115], ["O", 0.8489, 0.3433, 0.8273], ["O", 0.3344, 0.9105, 0.8018], ["O", 0.0626, 0.4378, 0.7076], ["O", 0.9102, 0.3135, 0.7651], ["O", 0.0341, 0.9035, 0.7166], ["O", 0.8314, 0.3514, 0.6632], ["Ba", 0.5495, 0.6614, 0.6599], ["O", 0.6584, 0.3354, 0.6176], ["O", 0.7733, 0.7473, 0.7458], ["O", 0.3462, 0.8912, 0.7027], ["O", 0.7919, 0.4396, 0.9129], ["O", 0.6137, 0.6359, 0.8502], ["Zr", 0.1495, 0.6627, 0.7102], ["O", 0.895, 0.6034, 0.7845], ["Zr", 0.6558, 0.1785, 0.6474], ["Zr", 0.3187, 0.7513, 0.7778], ["O", 0.6892, 0.3252, 0.9653], ["O", 0.5023, 0.997, 0.9663], ["O", 0.168, 0.8443, 0.6161], ["O", 0.6737, 0.8475, 0.6177], ["O", 0.0037, 0.0025, 0.9621], ["Zr", 0.9569, 0.4642, 0.7947], ["O", 0.6392, 0.9945, 0.6658], ["O", 0.9834, 0.5052, 0.6167], ["O", 0.4642, 0.1657, 0.8331], ["O", 0.9259, 0.1115, 0.6847], ["Zr", 0.9246, 0.2389, 0.725], ["O", 0.0512, 0.4167, 0.9119], ["O", 0.2225, 0.7609, 0.9151], ["O", 0.1721, 0.8325, 0.9655], ["Ba", 0.3645, 0.5091, 0.8269], ["Zr", 0.6272, 0.4344, 0.9367], ["Zr", 0.8649, 0.5458, 0.6487], ["O", 0.4809, 0.5044, 0.729], ["Ba", 0.2214, 0.2474, 0.9261], ["O", 0.3167, 0.6276, 0.6163], ["Zr", 0.2794, 0.4524, 0.7126], ["Ba", 0.9522, 0.7999, 0.9268], ["O", 0.1119, 0.9655, 0.7762], ["Zr", 0.8738, 0.3429, 0.9365], ["Ba", 0.9766, 0.0898, 0.7929]]}, "structure_after_r2scan": {"lattice_angstrom": [[9.228, 5.328, 0.0], [-9.228, 5.328, 0.0], [0.0, 0.0, 47.074]], "sites_fractional": [["Si", 0.9971, 0.5056, 0.5827], ["Si", 0.1659, 0.8355, 0.5827], ["Si", 0.9949, 0.001, 0.5834], ["Si", 0.1672, 0.3338, 0.574], ["Si", 0.3279, 0.6604, 0.5829], ["Si", 0.3335, 0.167, 0.5834], ["Si", 0.4989, 0.4964, 0.5827], ["Si", 0.6639, 0.8334, 0.5833], ["Si", 0.5009, 0.0044, 0.5821], ["Si", 0.665, 0.3343, 0.5825], ["Si", 0.8325, 0.6675, 0.5833], ["Si", 0.8293, 0.1645, 0.5832], ["C", 0.1651, 0.6671, 0.569], ["C", 0.3329, 0.0021, 0.569], ["C", 0.1647, 0.1648, 0.5693], ["C", 0.3346, 0.4992, 0.5678], ["C", 0.4963, 0.832, 0.57], ["C", 0.4985, 0.3317, 0.5688], ["C", 0.6643, 0.6664, 0.57], ["C", 0.8306, 0.0005, 0.5692], ["C", 0.6687, 0.1699, 0.5687], ["C", 0.8306, 0.5006, 0.5688], ["C", 0.998, 0.8361, 0.5697], ["C", 0.9984, 0.3345, 0.5703], ["Si", 0.1664, 0.6674, 0.5291], ["Si", 0.3337, 0.0005, 0.5291], ["Si", 0.1665, 0.1653, 0.5281], ["Si", 0.3345, 0.5006, 0.5277], ["Si", 0.499, 0.8331, 0.5294], ["Si", 0.5003, 0.3328, 0.5289], ["Si", 0.6665, 0.6665, 0.5294], ["Si", 0.8321, 0.9993, 0.529], ["Si", 0.667, 0.167, 0.5288], ["Si", 0.8327, 0.5006, 0.5289], ["Si", 0.999, 0.8336, 0.5293], ["Si", 0.999, 0.3335, 0.5282], ["C", 0.1667, 0.5, 0.5154], ["C", 0.3333, 0.8333, 0.5154], ["C", 0.1667, 1.0, 0.5154], ["C", 0.3333, 0.3333, 0.5154], ["C", 0.5, 0.6667, 0.5154], ["C", 0.5, 0.1667, 0.5154], ["C", 0.6667, 0.5, 0.5154], ["C", 0.8333, 0.8333, 0.5154], ["C", 0.6667, 1.0, 0.5154], ["C", 0.8333, 0.3333, 0.5154], ["C", 0.0, 0.6667, 0.5154], ["C", 0.0, 0.1667, 0.5154], ["Si", 0.1667, 0.5, 0.4752], ["Si", 0.3333, 0.8333, 0.4752], ["Si", 0.1667, 1.0, 0.4752], ["Si", 0.3333, 0.3333, 0.4752], ["Si", 0.5, 0.6667, 0.4752], ["Si", 0.5, 0.1667, 0.4752], ["Si", 0.6667, 0.5, 0.4752], ["Si", 0.8333, 0.8333, 0.4752], ["Si", 0.6667, 1.0, 0.4752], ["Si", 0.8333, 0.3333, 0.4752], ["Si", 0.0, 0.6667, 0.4752], ["Si", 0.0, 0.1667, 0.4752], ["C", 0.1667, 0.6667, 0.4618], ["C", 0.3333, 0.0, 0.4618], ["C", 0.1667, 0.1667, 0.4618], ["C", 0.3333, 0.5, 0.4618], ["C", 0.5, 0.8333, 0.4618], ["C", 0.5, 0.3333, 0.4618], ["C", 0.6667, 0.6667, 0.4618], ["C", 0.8333, 0.0, 0.4618], ["C", 0.6667, 0.1667, 0.4618], ["C", 0.8333, 0.5, 0.4618], ["C", 0.0, 0.8333, 0.4618], ["C", 0.0, 0.3333, 0.4618], ["Si", 0.1667, 0.6667, 0.4217], ["Si", 0.3333, 0.0, 0.4217], ["Si", 0.1667, 0.1667, 0.4217], ["Si", 0.3333, 0.5, 0.4217], ["Si", 0.5, 0.8333, 0.4217], ["Si", 0.5, 0.3333, 0.4217], ["Si", 0.6667, 0.6667, 0.4217], ["Si", 0.8333, 0.0, 0.4217], ["Si", 0.6667, 0.1667, 0.4217], ["Si", 0.8333, 0.5, 0.4217], ["Si", 0.0, 0.8333, 0.4217], ["Si", 0.0, 0.3333, 0.4217], ["C", 1.0, 0.5, 0.4084], ["C", 0.1667, 0.8333, 0.4084], ["C", 0.0, 0.0, 0.4084], ["C", 0.1667, 0.3333, 0.4084], ["C", 0.3333, 0.6667, 0.4084], ["C", 0.3333, 0.1667, 0.4084], ["C", 0.5, 0.5, 0.4084], ["C", 0.6667, 0.8333, 0.4084], ["C", 0.5, 1.0, 0.4084], ["C", 0.6667, 0.3333, 0.4084], ["C", 0.8333, 0.6667, 0.4084], ["C", 0.8333, 0.1667, 0.4084], ["Si", 1.0, 0.5, 0.3682], ["Si", 0.1667, 0.8333, 0.3682], ["Si", 0.0, 0.0, 0.3682], ["Si", 0.1667, 0.3333, 0.3682], ["Si", 0.3333, 0.6667, 0.3682], ["Si", 0.3333, 0.1667, 0.3682], ["Si", 0.5, 0.5, 0.3682], ["Si", 0.6667, 0.8333, 0.3682], ["Si", 0.5, 1.0, 0.3682], ["Si", 0.6667, 0.3333, 0.3682], ["Si", 0.8333, 0.6667, 0.3682], ["Si", 0.8333, 0.1667, 0.3682], ["C", 0.1667, 0.6667, 0.3548], ["C", 0.3333, 0.0, 0.3548], ["C", 0.1667, 0.1667, 0.3548], ["C", 0.3333, 0.5, 0.3548], ["C", 0.5, 0.8333, 0.3548], ["C", 0.5, 0.3333, 0.3548], ["C", 0.6667, 0.6667, 0.3548], ["C", 0.8333, 0.0, 0.3548], ["C", 0.6667, 0.1667, 0.3548], ["C", 0.8333, 0.5, 0.3548], ["C", 0.0, 0.8333, 0.3548], ["C", 0.0, 0.3333, 0.3548], ["H", 0.1667, 0.6667, 0.3321], ["H", 0.3333, 0.0, 0.3321], ["H", 0.1667, 0.1667, 0.3321], ["H", 0.3333, 0.5, 0.3321], ["H", 0.5, 0.8333, 0.3321], ["H", 0.5, 0.3333, 0.3321], ["H", 0.6667, 0.6667, 0.3321], ["H", 0.8333, 0.0, 0.3321], ["H", 0.6667, 0.1667, 0.3321], ["H", 0.8333, 0.5, 0.3321], ["H", 0.0, 0.8333, 0.3321], ["H", 0.0, 0.3333, 0.3321], ["Si", 0.0031, 0.5018, 0.0004], ["Si", 0.1663, 0.8324, 0.0004], ["Si", 0.0022, 0.0002, 0.9965], ["Si", 0.1673, 0.3387, 0.9987], ["Si", 0.3397, 0.6686, 0.0006], ["Si", 0.3351, 0.1642, 0.9989], ["Si", 0.4998, 0.4991, 0.0003], ["Si", 0.6674, 0.8355, 0.9998], ["Si", 0.5002, 0.9991, 0.0014], ["Si", 0.6723, 0.3306, 0.0009], ["Si", 0.8288, 0.66, 0.9995], ["Si", 0.832, 0.1643, 0.0001], ["C", 0.1703, 0.6668, 0.0131], ["C", 0.3333, 0.9992, 0.0137], ["C", 0.1687, 0.1687, 0.0113], ["C", 0.3353, 0.5004, 0.0136], ["C", 0.5024, 0.8345, 0.014], ["C", 0.5031, 0.3326, 0.0122], ["C", 0.6655, 0.6672, 0.0129], ["C", 0.8357, 0.9998, 0.0122], ["C", 0.667, 0.1642, 0.0142], ["C", 0.8358, 0.4988, 0.0139], ["C", 0.9977, 0.831, 0.0121], ["C", 0.9985, 0.3324, 0.013], ["Si", 0.1672, 0.6665, 0.0534], ["Si", 0.333, 1.0, 0.0535], ["Si", 0.1668, 0.1668, 0.0523], ["Si", 0.3337, 0.4999, 0.0534], ["Si", 0.5004, 0.8333, 0.0538], ["Si", 0.5002, 0.333, 0.0531], ["Si", 0.6664, 0.6672, 0.0532], ["Si", 0.8341, 0.9998, 0.0528], ["Si", 0.6668, 0.1662, 0.0539], ["Si", 0.8341, 0.4998, 0.0536], ["Si", 0.9992, 0.8331, 0.0526], ["Si", 0.9994, 0.3328, 0.0532], ["C", 0.1667, 0.5, 0.0667], ["C", 0.3333, 0.8333, 0.0667], ["C", 0.1667, 1.0, 0.0667], ["C", 0.3333, 0.3333, 0.0667], ["C", 0.5, 0.6667, 0.0667], ["C", 0.5, 0.1667, 0.0667], ["C", 0.6667, 0.5, 0.0667], ["C", 0.8333, 0.8333, 0.0667], ["C", 0.6667, 1.0, 0.0667], ["C", 0.8333, 0.3333, 0.0667], ["C", 0.0, 0.6667, 0.0667], ["C", 0.0, 0.1667, 0.0667], ["Si", 0.1667, 0.5, 0.107], ["Si", 0.3333, 0.8333, 0.107], ["Si", 0.1667, 1.0, 0.107], ["Si", 0.3333, 0.3333, 0.107], ["Si", 0.5, 0.6667, 0.107], ["Si", 0.5, 0.1667, 0.107], ["Si", 0.6667, 0.5, 0.107], ["Si", 0.8333, 0.8333, 0.107], ["Si", 0.6667, 1.0, 0.107], ["Si", 0.8333, 0.3333, 0.107], ["Si", 0.0, 0.6667, 0.107], ["Si", 0.0, 0.1667, 0.107], ["C", 0.1667, 0.6667, 0.1204], ["C", 0.3333, 0.0, 0.1204], ["C", 0.1667, 0.1667, 0.1204], ["C", 0.3333, 0.5, 0.1204], ["C", 0.5, 0.8333, 0.1204], ["C", 0.5, 0.3333, 0.1204], ["C", 0.6667, 0.6667, 0.1204], ["C", 0.8333, 0.0, 0.1204], ["C", 0.6667, 0.1667, 0.1204], ["C", 0.8333, 0.5, 0.1204], ["C", 0.0, 0.8333, 0.1204], ["C", 0.0, 0.3333, 0.1204], ["Si", 0.1667, 0.6667, 0.1605], ["Si", 0.3333, 0.0, 0.1605], ["Si", 0.1667, 0.1667, 0.1605], ["Si", 0.3333, 0.5, 0.1605], ["Si", 0.5, 0.8333, 0.1605], ["Si", 0.5, 0.3333, 0.1605], ["Si", 0.6667, 0.6667, 0.1605], ["Si", 0.8333, 0.0, 0.1605], ["Si", 0.6667, 0.1667, 0.1605], ["Si", 0.8333, 0.5, 0.1605], ["Si", 0.0, 0.8333, 0.1605], ["Si", 0.0, 0.3333, 0.1605], ["C", 1.0, 0.5, 0.1737], ["C", 0.1667, 0.8333, 0.1737], ["C", 0.0, 0.0, 0.1737], ["C", 0.1667, 0.3333, 0.1737], ["C", 0.3333, 0.6667, 0.1737], ["C", 0.3333, 0.1667, 0.1737], ["C", 0.5, 0.5, 0.1737], ["C", 0.6667, 0.8333, 0.1737], ["C", 0.5, 1.0, 0.1737], ["C", 0.6667, 0.3333, 0.1737], ["C", 0.8333, 0.6667, 0.1737], ["C", 0.8333, 0.1667, 0.1737], ["Si", 1.0, 0.5, 0.2139], ["Si", 0.1667, 0.8333, 0.2139], ["Si", 0.0, 0.0, 0.2139], ["Si", 0.1667, 0.3333, 0.2139], ["Si", 0.3333, 0.6667, 0.2139], ["Si", 0.3333, 0.1667, 0.2139], ["Si", 0.5, 0.5, 0.2139], ["Si", 0.6667, 0.8333, 0.2139], ["Si", 0.5, 1.0, 0.2139], ["Si", 0.6667, 0.3333, 0.2139], ["Si", 0.8333, 0.6667, 0.2139], ["Si", 0.8333, 0.1667, 0.2139], ["C", 0.1667, 0.6667, 0.2273], ["C", 0.3333, 0.0, 0.2273], ["C", 0.1667, 0.1667, 0.2273], ["C", 0.3333, 0.5, 0.2273], ["C", 0.5, 0.8333, 0.2273], ["C", 0.5, 0.3333, 0.2273], ["C", 0.6667, 0.6667, 0.2273], ["C", 0.8333, 0.0, 0.2273], ["C", 0.6667, 0.1667, 0.2273], ["C", 0.8333, 0.5, 0.2273], ["C", 0.0, 0.8333, 0.2273], ["C", 0.0, 0.3333, 0.2273], ["H", 0.1667, 0.6667, 0.2501], ["H", 0.3333, 0.0, 0.2501], ["H", 0.1667, 0.1667, 0.2501], ["H", 0.3333, 0.5, 0.2501], ["H", 0.5, 0.8333, 0.2501], ["H", 0.5, 0.3333, 0.2501], ["H", 0.6667, 0.6667, 0.2501], ["H", 0.8333, 0.0, 0.2501], ["H", 0.6667, 0.1667, 0.2501], ["H", 0.8333, 0.5, 0.2501], ["H", 0.0, 0.8333, 0.2501], ["H", 0.0, 0.3333, 0.2501], ["O", 0.6622, 0.6127, 0.9159], ["Zr", 0.825, 0.9949, 0.6467], ["O", 0.639, 0.8488, 0.9075], ["O", 0.7836, 0.1654, 0.9097], ["O", 0.3276, 0.175, 0.618], ["O", 0.1447, 0.2582, 0.7314], ["Ba", 0.6237, 0.0574, 0.8079], ["Zr", 0.9876, 0.7589, 0.7562], ["O", 0.5175, 0.0271, 0.6161], ["O", 0.4791, 0.311, 0.9106], ["O", 0.3173, 0.6169, 0.7383], ["O", 0.4798, 0.6745, 0.7866], ["O", 0.3338, 0.3485, 0.6752], ["O", 0.3534, 0.5636, 0.9133], ["O", 0.8604, 0.0341, 0.7418], ["O", 0.2077, 0.0045, 0.9089], ["O", 0.4517, 0.1899, 0.7705], ["Zr", 0.5336, 0.6658, 0.9355], ["O", 0.7066, 0.1708, 0.7177], ["Ba", 0.3452, 0.8199, 0.6485], ["O", 0.0107, 0.5073, 0.9648], ["Ba", 0.6311, 0.3894, 0.8658], ["O", 0.1749, 0.5626, 0.8014], ["O", 0.9911, 0.0208, 0.6183], ["O", 0.4897, 0.1698, 0.6677], ["O", 0.5227, 0.8903, 0.7544], ["O", 0.8161, 0.1606, 0.9647], ["Ba", 0.2869, 0.1062, 0.7287], ["O", 0.8072, 0.9917, 0.8427], ["O", 0.4994, 0.4975, 0.9646], ["O", 0.8367, 0.6622, 0.6177], ["Zr", 0.5571, 0.6908, 0.7478], ["Ba", 0.9456, 0.2408, 0.8681], ["O", 0.4847, 0.9977, 0.9124], ["O", 0.6217, 0.8098, 0.7095], ["Zr", 0.3255, 0.0991, 0.8024], ["O", 0.2942, 0.5978, 0.682], ["Ba", 0.1236, 0.9551, 0.6573], ["O", 0.8282, 0.1637, 0.6187], ["O", 0.2337, 0.2169, 0.8151], ["O", 0.1852, 0.7638, 0.7502], ["Ba", 0.3207, 0.8982, 0.8679], ["Zr", 0.6472, 0.0041, 0.9351], ["O", 0.9501, 0.5991, 0.7261], ["Zr", 0.198, 0.5825, 0.935], ["Zr", 0.6527, 0.8155, 0.8634], ["O", 0.6632, 0.4858, 0.6665], ["Ba", 0.6871, 0.4135, 0.7227], ["O", 0.8017, 0.6287, 0.9659], ["O", 0.833, 0.838, 0.6686], ["O", 0.4897, 0.8146, 0.8467], ["O", 0.0537, 0.6694, 0.671], ["Zr", 0.3224, 0.9793, 0.938], ["O", 0.3458, 0.1544, 0.964], ["O", 0.1685, 0.3676, 0.9651], ["Ba", 0.101, 0.3947, 0.6494], ["O", 0.3591, 0.675, 0.9655], ["Zr", 0.4676, 0.3278, 0.6478], ["O", 0.6564, 0.841, 0.9642], ["O", 0.4864, 0.479, 0.617], ["Zr", 0.557, 0.961, 0.7138], ["Zr", 0.8571, 0.9019, 0.7115], ["O", 0.8602, 0.3359, 0.8273], ["O", 0.3362, 0.898, 0.8024], ["O", 0.0664, 0.4296, 0.7075], ["O", 0.9175, 0.3053, 0.7652], ["O", 0.0373, 0.8965, 0.717], ["O", 0.8309, 0.3489, 0.6638], ["Ba", 0.5505, 0.6583, 0.6596], ["O", 0.6593, 0.333, 0.6179], ["O", 0.7764, 0.7391, 0.7455], ["O", 0.3496, 0.8852, 0.703], ["O", 0.7909, 0.4417, 0.9137], ["O", 0.6185, 0.6259, 0.8512], ["Zr", 0.152, 0.6553, 0.7104], ["O", 0.9025, 0.6012, 0.786], ["Zr", 0.6581, 0.1749, 0.6472], ["Zr", 0.3216, 0.7429, 0.7775], ["O", 0.6892, 0.3246, 0.9658], ["O", 0.502, 0.9981, 0.9664], ["O", 0.1681, 0.841, 0.6166], ["O", 0.6733, 0.8446, 0.618], ["O", 0.0049, 0.0003, 0.9622], ["Zr", 0.9615, 0.4567, 0.7945], ["O", 0.6418, 0.9919, 0.6661], ["O", 0.9842, 0.5016, 0.617], ["O", 0.4682, 0.147, 0.8348], ["O", 0.9278, 0.1063, 0.6847], ["Zr", 0.9274, 0.2323, 0.7248], ["O", 0.0476, 0.4053, 0.9129], ["O", 0.2071, 0.7469, 0.9157], ["O", 0.1723, 0.8337, 0.9658], ["Ba", 0.3718, 0.5049, 0.8269], ["Zr", 0.6234, 0.4314, 0.9379], ["Zr", 0.8665, 0.5439, 0.6484], ["O", 0.4836, 0.4967, 0.729], ["Ba", 0.2127, 0.2378, 0.9273], ["O", 0.3176, 0.6259, 0.6164], ["Zr", 0.2825, 0.4447, 0.7125], ["Ba", 0.9534, 0.7879, 0.9279], ["O", 0.1157, 0.9565, 0.7774], ["Zr", 0.8696, 0.3405, 0.9371], ["Ba", 0.9889, 0.0941, 0.7922]]}, "definitions": "The barrier for holes is the channel's valence edge less the insulator's, and that for electrons is the insulator's conduction edge less the channel's. By our own rule, the glass's valence edge passes over one filled level for every 20 anions, which in oxides usually puts it 0.2 to 0.7 eV under the highest, and with nitrogen can put it further. Its conduction edge passes over up to as many empty levels that are spread over fewer than ten atoms.", "run_times": ["r²SCAN and HSE06 on the channel's crystal (8 atoms): 8 s on 16 vCPUs (Intel Xeon).", "melt, quench and vibrations of the glass with PET-MAD, 6 runs (96 atoms): 1,383 to 2,391 s each on 4 vCPUs (AMD EPYC).", "r²SCAN relaxation of the glass in the DFT code, 6 runs (96 atoms): 155 to 1,213 s each on 16 vCPUs (Intel Xeon).", "levels of the glass in the DFT code, once with HSE06 and twice with dielectric-dependent PBE0, 6 runs (96 atoms): 317 to 532 s each on 16 vCPUs (Intel Xeon).", "melt and quench of the insulator on the channel with PET-MAD, 10 runs (271 atoms): 1,001 to 1,258 s each on 16 vCPUs (Intel Xeon).", "r²SCAN relaxation of the stack in the DFT code, 10 runs (367 atoms): 200 to 498 s each on 16 vCPUs (Intel Xeon)."]}